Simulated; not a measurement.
{"formula": "OsAl2", "space_group": "I4/mmm", "property": "relaxed structure and ground state", "method": {"name": "r²SCANh", "program": "dft", "in_general": "The crystal is relaxed with density functional theory in a plane-wave PAW code, using r²SCANh, a hybrid of r²SCAN with a tenth of exact exchange, with spin. DFT starts from a learned potential's guess (PET-MAD or PET-OMat) where that lies near the starting structure, and from the starting structure too where the guess goes far. A few collinear magnetic orders are tried wherever a moment survives, and the relaxation keeps the starting symmetry unless such an order lowers it. All this is at 0 K, for perfectly ordered crystals, without zero-point energy, spin–orbit coupling, a Hubbard U or long-range dispersion forces. Here r²SCAN relaxes each crystal first and searches its magnetic orders. r²SCANh then relaxes it again on a coarser k-mesh, and its energy is corrected to the usual mesh by the change that r²SCAN shows between the two. That leaves an error of about 2 meV per atom in an insulator, and up to 20 in a metal. Where both functionals give a crystal no moments and a gap of over 0.15 eV, and r²SCAN shows that the coarser mesh displaces its structure, that is corrected in the same way."}, "values": {"volume_Å3_per_atom": 13.71, "density_g_per_cm3": 9.86, "formation_energy_eV_per_atom": -0.717, "band_gap_eV": 0.94, "least_direct_gap_eV": 2.02, "magnetic_order": "none"}, "structure": {"cell": {"a": 3.148, "c": 8.299}, "sites": [["Os", "2a", 0, 0, 0], ["Al", "4e", 0, 0, 0.3391]], "relaxed_in": "r²SCANh", "starting_structure": "a calculated one from the Materials Project", "before_relaxation": {"space_group": "I4/mmm", "cell": {"a": 3.155, "c": 8.303}, "sites": [["Os", "2a", 0, 0, 0], ["Al", "4e", 0, 0, 0.3387]]}}, "notes_on_the_results": {"notes": ["Relaxed OsAl₂: space group I4/mmm, 3 atoms in the primitive cell, 13.71 Å³ per atom, 9.86 g/cm³", "Neighbours: Os has 10 Al (8 at 2.60 and 2 at 2.81 Å) and 4 Os at 3.15 Å. Al has 5 Os (4 at 2.60 and 1 at 2.81 Å) and 5 Al at 2.67 Å.", "Formation energy: −0.717 eV per atom, from hcp Os (space group P6_3/mmc) and fcc Al (space group Fm-3m).", "Magnetism: no moments. No lower state with moments came from a search in r²SCAN, or from a start with high spins in r²SCANh.", "r²SCAN had relaxed the crystal to 13.80 Å³ per atom.", "Band gap (r²SCANh): 0.94 eV, indirect, from a point near k = (0.22, 0.22, 0) to a point near k = (0.31, 0.31, 1). The least direct gap is 2.02 eV, at a point near k = (0.5, 0.37, 0.5). On this structure r²SCAN's gap is 0.46 eV, and its least direct gap is 1.47 eV. Here k is in the reciprocal axes of the conventional cell."]}, "run_times": {"this_calculation": ["r²SCAN single point, 5 runs (3 atoms): from 3 s (864 k-points) to 10 s (1,152 k-points) on 4 vCPUs (Intel Xeon), summing to 28 s.", "r²SCAN relaxation (3 atoms, 512 k-points, 6 steps): 5 s on 4 vCPUs (Intel Xeon).", "r²SCANh single point, 3 runs (3 atoms): from 4 s (243 k-points) to 19 s (243 k-points, spin-polarised) on 16 vCPUs, summing to 30 s.", "r²SCANh single point (3 atoms, 243 k-points, spin-polarised): 23 s on 16 vCPUs (Intel Xeon).", "r²SCANh relaxation (3 atoms, 243 k-points, 5 steps): 16 s on 16 vCPUs (Intel Xeon).", "r²SCAN single point with band energies, 3 runs (3 atoms, 512 k-points): from 4 s (bands at 51 k-points) to 7 s (bands at 286 k-points) on 4 vCPUs (Intel Xeon), summing to 16 s.", "r²SCANh single point with band energies (3 atoms, 432 k-points, bands at 6 k-points): 12 s on 16 vCPUs (Intel Xeon).", "Together these used 25 vCPU-minutes."]}}